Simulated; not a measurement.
{"formula": "Cu2MgMn4(PO4)6", "space_group": "P1", "property": "band gap", "method": {"name": "HSE06, without phonons or spin–orbit coupling", "program": "dft", "known_error": "In our tests on 44 magnetic insulators of 3d metals, HSE06 missed the measured gap, mostly an edge of absorption, by 0.7 eV on average, and was usually too wide."}, "notes": ["The least direct gap is taken within one spin.", "Excitations within a partly filled d shell can absorb light far below this gap.", "Coordinates of k are in the reciprocal axes of the conventional cell.", "The remaining notes are on the crystal's structure and ground state.", "r²SCAN binds monovalent Cu in oxides too weakly against divalent Cu and the metal, by about 0.1 eV for each Cu atom in our test against measurement. So it makes Cu₂O unstable against CuO and Cu, though the real one is stable.", "r²SCAN+U can choose the wrong magnetic order, or give one to a crystal that really has none."], "caution": "The crystal's structure or ground state is in some doubt; see the notes after the results.", "values": {"band_gap_eV": 2.89, "gap_type": "indirect", "valence_top_at": "zone-boundary point k = (0.5, 0, 0)", "conduction_bottom_at": "zone-boundary point k = (0.5, −0.5, 0.5)", "least_direct_gap_eV": 2.94, "least_direct_gap_at": "zone-boundary point k = (0.5, −0.5, 0.5)", "sizes_of_the_largest_moments_within_atomic_spheres_μB": {"Mn": 3.29, "Cu": 0.79}}, "structure": {"cell": {"a": 8.131, "b": 8.13, "c": 8.66, "alpha": 112.26, "beta": 97.91, "gamma": 116.61}, "sites": [["Cu", "1a", 0.0017, -0.0049, 0.0039], ["Cu", "1a", 0.4923, 0.9973, 0.5113], ["Mg", "1a", 0.605, 0.8876, 0.1121], ["Mn", "1a", 0.1063, 0.6637, 0.8303], ["Mn", "1a", 0.3566, 0.2887, 0.6784], ["Mn", "1a", 0.6302, 0.694, 0.344], ["Mn", "1a", 0.8847, 0.3354, 0.1976], ["P", "1a", 0.0695, 0.787, 0.5405], ["P", "1a", 0.2213, 0.4399, 0.0264], ["P", "1a", 0.453, 0.1967, 0.2525], ["P", "1a", 0.53, 0.7657, 0.7527], ["P", "1a", 0.7565, 0.5493, 0.9849], ["P", "1a", 0.9214, 0.2021, 0.4798], ["O", "1a", 0.0746, 0.8156, 0.7275], ["O", "1a", 0.0805, 0.2958, 0.089], ["O", "1a", 0.0771, 0.5986, 0.4252], ["O", "1a", 0.0961, 0.2022, 0.5617], ["O", "1a", 0.1062, 0.5046, -0.0639], ["O", "1a", 0.2503, 0.0313, 0.1006], ["O", "1a", 0.2642, 0.9855, 0.5725], ["O", "1a", 0.2932, 0.3216, 0.9082], ["O", "1a", 0.3836, 0.7666, 0.8521], ["O", "1a", 0.3962, 0.6553, 0.196], ["O", "1a", 0.4614, 0.1674, 0.4177], ["O", "1a", 0.4927, 0.5446, 0.6686], ["O", "1a", 0.5031, 0.4192, 0.3026], ["O", "1a", 0.5261, 0.8304, 0.6092], ["O", "1a", 0.5961, 0.3434, 0.8106], ["O", "1a", 0.6054, 0.159, 0.179], ["O", "1a", 0.6856, 0.6822, 0.0952], ["O", "1a", 0.7302, 0.9284, 0.9188], ["O", "1a", 0.7144, 0.9928, 0.425], ["O", "1a", 0.8481, 0.4882, 0.1002], ["O", "1a", 0.8894, 0.7824, 0.4567], ["O", "1a", 0.9094, 0.6943, 0.9309], ["O", "1a", 0.9147, 0.1676, 0.2872], ["O", "1a", 0.9092, 0.3848, 0.5927]], "relaxed_in": "r²SCAN+U (U = 1.7 eV on Mn)", "starting_structure": "a calculated one from the Materials Project"}, "ground_state": {"method": "r²SCAN+U", "program": "dft", "energy_above_hull_meV_per_atom": 61, "band_gap_eV": 1.12, "magnetic_order": "ferrimagnetic"}, "notes_on_the_results": {"notes": ["Both edges belong to the majority spin.", "The remaining notes are on the crystal's structure and ground state.", "The crystal's relaxation moved far from the starting structure."]}, "run_times": {"this_property": ["HSE06 single point with band energies (37 atoms, 3×3×3 k-mesh, bands at 7 k-points, spin-polarised): 2.3 min on 32 vCPUs (AMD EPYC)."]}}